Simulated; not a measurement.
{"formula": "KAgMnI4", "space_group": "I-4", "property": "effective masses", "method": {"name": "r²SCAN+U+rVV10 without spin–orbit coupling or phonons, as the bare bands' conductivity masses, averaged over each edge's carriers at 300 K", "program": "The DFT code and BoltzTraP2 26.3.1"}, "notes": ["A carrier's mass is the harmonic mean over directions.", "The distance to the next band is the least at one k-point, among the states within 0.1 eV of the edge.", "The masses are averaged over magnetic domains.", "Spin–orbit coupling on its heavy atoms can change the masses markedly.", "The moments are held in their order, which a real crystal may have lost at 300 K. Another order, even of nearly the same energy, can halve or double a heavy mass.", "These masses can depend strongly on the U, and with the same U two codes differed by a quarter in one of our tests. Real carriers in such a crystal may hop as small polarons, which are left out.", "The remaining notes are on the crystal's structure and ground state.", "In our tests on five chlorides and bromides, the gap in r²SCAN with a U was up to 1.5 eV too narrow.", "With spin–orbit coupling a gap in r²SCAN+U+rVV10 is usually too narrow, so it needn't be nearer the real one than the gap without.", "r²SCAN+U+rVV10 can choose the wrong magnetic order, or give one to a crystal that really has none."], "caution": "Some of these results are doubtful; see the notes after them.", "structure": {"cell": {"a": 7.829, "c": 8.902}, "sites": [["K", "2a", 0, 0, 0], ["Ag", "2b", 0, 0, 0.5], ["Mn", "2c", 0, 0.5, 0.25], ["I", "8g", 0.2049, 0.2283, 0.3338]], "relaxed_in": "r²SCAN+U+rVV10 (U = 1.7 eV on Mn)", "starting_structure": "a calculated one from the Alexandria database"}, "values": {"electron_mass_mₑ": 0.64, "electron_masses_by_direction_mₑ": {"in the ab plane": 0.57, "along c": 0.87}, "electron_density_of_states_mass_mₑ": 0.56, "effective_density_of_conduction_states_at_300_K_per_cm3": 1.1e+19, "distance_to_the_next_conduction_band_of_its_spin_eV": 0.26, "hole_mass_mₑ": 3.8, "hole_masses_by_direction_mₑ": {"in the ab plane": 4.3, "along c": 3.1}, "hole_density_of_states_mass_mₑ": 4.4, "effective_density_of_valence_states_at_300_K_per_cm3": 2.3e+20, "distance_to_the_next_valence_band_of_its_spin_eV": 0.15}, "ground_state": {"method": "r²SCAN+U+rVV10", "program": "dft", "energy_above_hull_meV_per_atom": 63, "magnetic_order": "antiferromagnetic"}, "notes_on_the_results": {"notes": ["The magnetic cell is twice as large as the crystal's primitive cell. That folds the bands, so the next band can be the same one, brought from another wavevector.", "The remaining notes are on the crystal's structure and ground state.", "The crystal's relaxation moved far from the starting structure.", "The spins lie 7.1 Å or more apart and hardly couple, so they would be paramagnetic at all but the lowest temperatures."], "on_the_method": {"known_error": "We have no test on magnets or on bands as narrow as its holes', whose masses depend strongly on the functional and the U, and whose real carriers often hop as small polarons."}}, "run_times": {"this_property": ["r²SCAN+U+rVV10 single point with band energies, 7 runs (14 atoms, 96 k-points, spin-polarised): from 17 s (bands at 1 k-point) to 6.6 min (bands at 320 k-points) on 16 vCPUs, summing to 17 min.", "BoltzTraP2, band interpolation and Boltzmann transport (14 atoms, 18 bands, 359 irreducible k-points): 14 s on 4 vCPUs (Intel Xeon).", "Together these used 4.6 vCPU-hours."]}}